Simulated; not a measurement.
{"formula": "C2H8Co3O10S2", "space_group": "P2_1/c", "property": "orbital make-up of the electronic states", "method": {"name": "r²SCAN+rVV10, with Löwdin's projections of the states", "program": "our DFT code", "known_error": "In our tests on 61 crystals, our DFT code and VASP agreed within 0.05 eV on a centre and 1 point on a share nine times in ten, but another choice of orbitals often changes a share by 10 to 60% of itself, and typically moves a centre by 0.1 eV, or by 0.3 for an early metal's d and 0.7 for a metal's p."}, "notes": ["Our DFT code projects the states on free atoms' orbitals, made orthogonal by Löwdin's method, and our own script averages over energy, so counts and shares are approximate.", "A shell's centre is the mean energy of the middle 80% of its filled states, over all its element's atoms, and its marks are the means around their 10% and 90% points. Its count includes its share of the bonds, so a formally empty shell has one too.", "Energies are from the valence-band top, and states are counted down to −12 eV. A shell may have gaps between its marks, so its centre is a mean and needn't be a level. Weight in a distant band can pull a mark far out, and the centre too.", "The shares of the highest filled and the lowest empty state are means over any states that are degenerate with them. Those within 0.3 eV can differ, since a flatter band nearby can outweigh that state.", "The rest of the states lies in shells that aren't named, such as most elements' outer s, or in no orbital, as between the atoms. Most metals' empty p shells aren't projected on, so their neighbours' counts and shares take in part of that weight.", "The remaining notes are on the crystal's structure and ground state.", "Without a U, the gap in r²SCAN+rVV10 of a compound with moments on an open d shell can be several times too narrow.", "r²SCAN+rVV10 can choose the wrong magnetic order, or give one to a crystal that really has none."], "caution": "Some of these results are doubtful; see the notes after them.", "structure": {"cell": {"a": 8.928, "b": 5.148, "c": 9.96, "beta": 92.66}, "sites": [["Co", "2a", 0, 0, 0], ["Co", "4e", 0.0823, 0.0228, 0.3599], ["H", "4e", 0.1573, 0.7323, 0.6709], ["H", "4e", 0.1955, 0.1532, 0.5948], ["H", "4e", 0.4178, 0.5217, 0.6328], ["H", "4e", 0.4922, 0.2712, 0.0664], ["C", "4e", 0.4976, 0.5597, 0.4305], ["O", "4e", 0.0582, 0.6585, 0.6823], ["O", "4e", 0.0963, 0.16, 0.552], ["O", "4e", 0.211, 0.6478, 0.4205], ["O", "4e", 0.2945, 0.2192, 0.3457], ["O", "4e", 0.3361, 0.6009, 0.2082], ["S", "4e", 0.3227, -0.0009, 0.8442]], "relaxed_in": "r²SCAN+rVV10", "starting_structure": "a measured one from the Crystallography Open Database"}, "values": {"filled_shells": {"Co 3d": {"electrons_per_atom": 7.2, "centre_eV": -2.08, "lower_mark_eV": -5.5, "upper_mark_eV": -0.3}, "H 1s": {"electrons_per_atom": 0.5, "centre_eV": -7.38, "lower_mark_eV": -10.3, "upper_mark_eV": -4.7}, "C 2p": {"electrons_per_atom": 3.2, "centre_eV": -6.9, "lower_mark_eV": -9.9, "upper_mark_eV": -4.0}, "O 2p": {"electrons_per_atom": 5.0, "centre_eV": -5.39, "lower_mark_eV": -8.8, "upper_mark_eV": -2.9}, "S 3p": {"electrons_per_atom": 1.3, "centre_eV": -8.61, "lower_mark_eV": -9.4, "upper_mark_eV": -6.1}}, "shares_within_0.3_eV_of_the_valence_band_top_percent": {"Co 3d": 92, "O 2p": 6, "the rest": 1}, "shares_within_0.3_eV_of_the_conduction_band_bottom_percent": {"Co 3d": 93, "O 2p": 5, "the rest": 2}, "shares_of_the_highest_filled_state_percent": {"Co 3d": 92, "O 2p": 7, "the rest": 1}, "shares_of_the_lowest_empty_state_percent": {"Co 3d": 93, "O 2p": 4, "the rest": 2}}, "ground_state": {"method": "r²SCAN+rVV10", "program": "our DFT code", "energy_above_hull_meV_per_atom": 152, "magnetic_order": "antiferromagnetic"}, "notes_on_the_results": {"notes": ["What a shell has below the lowest energy that is counted, as in the 2s bands of N, O and F, is left out, so its count can be short. That limit may run through a band here, so the marks and centres of H 1s may depend on it."]}, "run_times": {"this_property": ["Our DFT code, r²SCAN+rVV10 single point with density of states (50 atoms, 45 k-points, 462-point k-mesh for the density of states, spin-polarised): 6.9 min on 16 vCPUs (AMD EPYC)."]}}